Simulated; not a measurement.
{"formula": "Bi11O16(PO4)", "space_group": "P1", "property": "band gap", "method": {"name": "HSE06, without phonons or spin–orbit coupling, but for the values that name the coupling", "program": "dft", "known_error": "In our tests on 150 semiconductors to which it gave 1 to 4 eV, HSE06 missed the measured gap by 0.3 eV on average, and was up to about 1 eV too narrow in ionic ones."}, "notes": ["HSE06's band edges were sought on its k-mesh, at points where the ground state's bands lie at or near their edges, and where its own levels pointed to a narrower gap. So a place that symmetry doesn't fix is usually taken from those bands, and is only rough.", "The change that spin–orbit coupling makes to the gap is from HSE06 made self-consistent with it.", "Coordinates of k are in the reciprocal axes of the conventional cell."], "caution": "The crystal's structure or ground state is in some doubt; see the notes after the results.", "values": {"band_gap_eV": 2.26, "gap_type": "indirect", "valence_top_at": "near k = (0.1, −0.37, 0.57)", "conduction_bottom_at": "near k = (0.42, 0.4, −0.38)", "least_direct_gap_eV": 2.32, "least_direct_gap_at": "zone-boundary point k = (0, 0.5, 0)", "band_gap_with_spin_orbit_eV": 2.22, "least_direct_gap_with_spin_orbit_eV": 2.3}, "structure": {"cell": {"a": 8.931, "b": 8.895, "c": 8.702, "alpha": 109.94, "beta": 109.32, "gamma": 107.7}, "sites": [["Bi", "1a", 0, 0, 0], ["Bi", "1a", -0.0294, 0.4517, 0.1477], ["Bi", "1a", 0.2989, 0.794, 0.0704], ["Bi", "1a", 0.3841, 0.1803, 0.5112], ["Bi", "1a", 0.4128, 0.4493, 0.2711], ["Bi", "1a", 0.4685, 0.1382, 0.8995], ["Bi", "1a", 0.632, 0.9368, 0.5653], ["Bi", "1a", 0.6336, 0.632, 0.9285], ["Bi", "1a", 0.7802, 0.1137, 0.2935], ["Bi", "1a", 0.8839, 0.5546, 0.6445], ["Bi", "1a", 0.935, 0.8006, 0.4237], ["P", "1a", 0.1592, 0.2989, 0.7527], ["O", "1a", 0.1708, 0.2305, 0.5638], ["O", "1a", 0.1401, 0.7916, 0.8263], ["O", "1a", 0.1989, 0.1814, 0.8401], ["O", "1a", 0.1367, 0.3125, 0.1983], ["O", "1a", 0.2302, 0.0268, 0.2115], ["O", "1a", 0.2985, 0.5001, 0.8931], ["O", "1a", 0.3574, 0.9814, 0.6026], ["O", "1a", 0.3976, 0.6869, 0.3682], ["O", "1a", 0.497, 0.4245, 0.5189], ["O", "1a", 0.5144, 0.9451, 0.053], ["O", "1a", 0.5538, 0.0882, 0.4372], ["O", "1a", 0.5559, 0.336, 0.8014], ["O", "1a", 0.7209, 0.8975, 0.3625], ["O", "1a", 0.7474, 0.5858, 0.1489], ["O", "1a", 0.78, 0.7114, 0.5453], ["O", "1a", 0.7567, 0.1936, 0.023], ["O", "1a", 0.8691, 0.6828, 0.8964], ["O", "1a", 0.8655, 0.9461, 0.1493], ["O", "1a", 0.9683, 0.2717, 0.6962], ["O", "1a", 0.9771, 0.5529, 0.4062]], "relaxed_in": "r²SCAN", "starting_structure": "a calculated one from the Materials Project"}, "ground_state": {"method": "r²SCAN", "program": "dft", "energy_above_hull_meV_per_atom": 65, "band_gap_eV": 1.51, "band_gap_with_spin_orbit_eV": 1.48, "magnetic_order": "none", "kind_of_order_is_decided_in_this_method": false}, "notes_on_the_results": {"notes": ["At their nearest, the two edges' k-points lie 0.26 Å⁻¹ apart.", "The remaining notes are on the crystal's structure and ground state.", "The crystal's relaxation moved far from the starting structure.", "A rougher run with a net moment of 2 μB held in the primitive cell lay 19.3 meV per atom lower, so a state with moments probably lies lower."]}, "run_times": {"this_property": ["HSE06 single point with band energies (32 atoms, 3×3×3 k-mesh, bands at 9 k-points): 96 s on 32 vCPUs (Intel Xeon).", "HSE06 single point with band energies (32 atoms, 8 k-points, bands at 3 k-points): 57 s on 16 vCPUs (Intel Xeon).", "HSE06+SOC single point with band energies (32 atoms, 8 k-points, bands at 3 k-points): 14 min on 32 vCPUs (Intel Xeon).", "Together these used 8.7 vCPU-hours."]}}